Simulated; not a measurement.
{"formula": "Cu2ZnSiTe3S", "space_group": "Cm", "property": "self-trapping of a carrier as a small polaron", "of": {"carrier": "hole"}, "method": {"name": "r²SCAN supercell at one k-point, searched from several distortions in PBEsol, with the carrier's self-interaction avoided by taking its energy from an orbital of the distorted, neutral cell and its forces from a run with a twentieth of it", "program": "VASP 6.6.1, with our DFT code for the permittivities", "known_error": "In 34 cases in oxides and halides, of which only three were free holes, it agreed with measurement on whether a carrier traps itself."}, "notes": ["A starting distortion around a single atom was calculated for Cu, Te and S, and for no other element.", "Only a few of the crystal's bonds and sites were distorted, so a trap elsewhere isn't ruled out.", "The values leave out spin–orbit coupling.", "The remaining notes are on the crystal's structure and ground state.", "r²SCAN puts Cu's and Ag's filled d levels too high, so such a compound's gap is typically 0.6 to 1.1 eV too narrow, and can close."], "structure": {"cell": {"a": 8.15, "b": 8.236, "c": 7.008, "beta": 124.71}, "sites": [["Cu", "4b", 0, 0.2234, 0], ["Zn", "2a", 0.4683, 0, 0.4627], ["Si", "2a", 0.0046, 0, 0.4626], ["Te", "2a", 0.6222, 0, 0.2084], ["Te", "4b", 0.12, 0.2422, 0.7334], ["S", "2a", 0.1074, 0, 0.2331]], "relaxed_in": "r²SCAN", "starting_structure": "a calculated one from the Open Quantum Materials Database"}, "values": {"trapping_energy_eV": 0.0}, "ground_state": {"method": "r²SCAN", "program": "our DFT code", "energy_above_hull_meV_per_atom": 48, "magnetic_order": "none"}, "notes_on_the_results": {"notes": ["The supercell has 48 atoms, and its images lie 10.8 Å apart. In that cell, at one mean-value k-point, away from Γ, VASP relaxed seven starting distortions with PBEsol, in which none bound the hole, and then the likeliest of them with r²SCAN. In r²SCAN, at that k-point, the undistorted cell's highest filled orbital is 53% on Cu, 36% on Te and 8% on S, counting only what lies within spheres about the atoms.", "No self-trapped hole was found. From the likeliest starting structure it spread too far to count as localised in both functionals, even when the forces that it exerts on the atoms were artificially increased. So the trapping energy is given as 0. A large polaron, wider than the cell, isn't ruled out."]}, "run_times": {"this_property": ["Our DFT code, r²SCAN single point (8 atoms, 60 k-points): 8 s on 4 vCPUs (Intel Xeon 6975P-C).", "Our DFT code, r²SCAN DFPT Γ-point phonons, permittivity and Born charges with their ground state (8 atoms, 200 k-points, further k-points of its own for the field's response): 2.2 min on 16 vCPUs (AMD EPYC)."]}}